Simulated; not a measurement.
{"formula": "Dy3Al2", "space_group": "P4_2/mnm", "property": "plasma frequency and Fermi velocity", "method": {"name": "r²SCAN", "program": "Our DFT code and BoltzTraP2 26.3.1", "known_error": "In our tests on 28 metals, its plasma frequencies missed the measured ones by 13% in the median and were mostly too high, most of all in the magnets Fe and FeSn, at 1.7 and 2.6 times the measured."}, "notes": ["BoltzTraP2 interpolated the bands from 1296 irreducible k-points. The sums over the Fermi surface are at 300 K, without spin–orbit coupling, averaged over magnetic domains. The plasma frequency is Drude's, unscreened. All electrons are taken to have one mean free path λ, which isn't calculated. Correlations that make electrons heavier are left out.", "These are the figures of the magnetic order that is given, and can change much with that order.", "The remaining notes are on the crystal's structure and ground state.", "Dy is calculated as trivalent, with its 4f electrons held in the core, so their moment and levels are left out. Its PAW file is pslibrary's, regenerated with an added f projector that was set by agreement with VASP."], "caution": "The crystal's structure or ground state is in some doubt; see the notes after the results.", "values": {"plasma_frequency_eV": 1.16, "rms_fermi_velocity_1e5_m_per_s": 1.45, "resistivity_times_mean_free_path_1e-16_ohm_m2": 58.1, "lowest_plasma_frequency_eV": 1.12, "highest_plasma_frequency_eV": 1.24, "resistivity_times_mean_free_path_along_best_axis_1e-16_ohm_m2": 54.8, "resistivity_times_mean_free_path_along_worst_axis_1e-16_ohm_m2": 59.9}, "structure": {"cell": {"a": 8.213, "c": 7.594}, "sites": [["Dy", "4d", 0, 0.5, 0.25], ["Dy", "4f", 0.1508, 0.1508, 0], ["Dy", "4g", 0.2977, 0.7023, 0], ["Al", "8j", 0.3817, 0.3817, 0.1947]], "relaxed_in": "r²SCAN", "starting_structure": "a calculated one from the Materials Project"}, "ground_state": {"method": "r²SCAN", "program": "our DFT code", "energy_above_hull_meV_per_atom": 15, "magnetic_order_without_4f_moments": "antiferromagnetic"}, "notes_on_the_results": {"notes": ["The plasma frequency is 1.12 eV in the ab plane and 1.24 along c, with a root mean square of 1.16. On their own k-mesh, these sums have 0.63 states per eV and atom at the Fermi level.", "The resistivity times λ is 59.9 × 10⁻¹⁶ Ω m² in the ab plane and 54.8 along c, with a harmonic mean of 58.1.", "The remaining notes are on the crystal's structure and ground state.", "Learned potentials relaxed some other structures of this formula and put them higher, and DFT didn't calculate them, so one may still be lower.", "Only some starts reach its moments, and DFT often gives such a metal moments that the real one lacks, so this one's may not be real."]}, "run_times": {"this_property": ["Our DFT code, r²SCAN single point with band energies, 10 runs (20 atoms, 180 k-points, spin-polarised): from 2.7 min (bands at 36 k-points) to 5.4 min (bands at 648 k-points) on 16 vCPUs (AMD EPYC), summing to 41 min.", "BoltzTraP2, band interpolation and Boltzmann transport, 5 runs (20 atoms, 22 bands): from 4 s (36 irreducible k-points) to 19 s (1,296 irreducible k-points) on 4 vCPUs (AMD EPYC), summing to 37 s.", "Together these used 11 vCPU-hours."]}}